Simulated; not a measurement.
{"formula": "Rb3LiCo2Br8", "space_group": "P-3m1", "property": "altermagnetism and spin splitting", "method": {"name": "r²SCAN+U+rVV10 (U = 2.3 eV on Co)", "program": "dft", "known_error": "Its classing of a given order agreed with a second analysis for all 137 antiferromagnets in our tests, so it is as sure as the calculated order and structure."}, "notes": ["These values belong to the calculated collinear order, which may well not be the real one, and another order would have others.", "The remaining notes are on the crystal's structure and ground state.", "In our tests on five chlorides and bromides, the gap in r²SCAN with a U was up to 1.5 eV too narrow.", "r²SCAN+U+rVV10 can choose the wrong magnetic order, or give one to a crystal that really has none."], "structure": {"cell": {"a": 7.431, "c": 9.44}, "sites": [["Rb", "1a", 0, 0, 0], ["Rb", "2d", "1/3", "2/3", 0.3806], ["Li", "1b", 0, 0, 0.5], ["Co", "2d", "1/3", "2/3", 0.7865], ["Br", "2d", "1/3", "2/3", 0.0362], ["Br", "6i", 0.1622, 0.8378, 0.682]], "relaxed_in": "r²SCAN+U+rVV10 (U = 2.3 eV on Co)", "starting_structure": "a calculated one from the Alexandria database"}, "values": {"is_altermagnet": false, "largest_spin_moment_within_a_sphere_μB": 2.58}, "ground_state": {"method": "r²SCAN+U+rVV10", "program": "dft", "energy_above_hull_meV_per_atom": 34, "magnetic_order": "antiferromagnetic"}, "notes_on_the_results": {"notes": ["In the calculated order, spins are opposed in 2/3 of the Co–Co pairs at 5.89 Å and in 2/3 at 6.90 Å. The real crystal's pattern can be another.", "It isn't an altermagnet, since a translation takes one spin's atoms to the other's, which makes the two spins' bands the same at every k-point. None of the orders that were searched is one."]}}